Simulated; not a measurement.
{"formula": "Mn5Si3", "space_group": "Cmmm", "property": "orbital make-up of the electronic states", "method": {"name": "r²SCAN, with Löwdin's projections of the states", "program": "our DFT code", "known_error": "In our tests on 61 crystals, our DFT code and VASP agreed within 0.05 eV on a centre and 1 point on a share nine times in ten, but another choice of orbitals often changes a share by 10 to 60% of itself, and typically moves a centre by 0.1 eV, or by 0.3 for an early metal's d and 0.7 for a metal's p."}, "notes": ["Our DFT code projects the states on free atoms' orbitals, made orthogonal by Löwdin's method, and our own script averages over energy, so counts and shares are approximate.", "A shell's centre is the mean energy of the middle 80% of its filled states, over all its element's atoms, and its marks are the means around their 10% and 90% points. Its count includes its share of the bonds, so a formally empty shell has one too.", "Energies are from the Fermi level, and states are counted down to −12 eV, or −17 for Si 3p. A shell may have gaps between its marks, so its centre is a mean and needn't be a level. Weight in a distant band can pull a mark far out, and the centre too.", "Densities of states are of both spins, and are converged to about 5%, except beside narrow peaks and in dips. Those at the Fermi level are averaged over about 0.1 eV, so beside a steep edge they take in its tail.", "The rest of the states lies in shells that aren't named, such as most elements' outer s, or in no orbital, as between the atoms. Most metals' empty p shells aren't projected on, so their neighbours' counts and shares take in part of that weight.", "The remaining notes are on the crystal's structure and ground state.", "r²SCAN can give a metal moments that are too large, or that the real one lacks, and can choose the wrong order."], "caution": "The crystal's structure or ground state is in some doubt; see the notes after the results.", "values": {"filled_shells": {"Mn 3d": {"electrons_per_atom": 5.9, "centre_eV": -2.57, "lower_mark_eV": -5.0, "upper_mark_eV": -0.8}, "Si 3p": {"electrons_per_atom": 3.1, "centre_eV": -4.66, "lower_mark_eV": -8.4, "upper_mark_eV": -1.6}}, "states_at_the_fermi_level_per_eV_per_atom": 0.56, "mean_states_per_eV_per_atom_in_ranges_from_the_fermi_level": {"−1.5 to 0 eV": 0.68, "−0.3 to 0 eV": 0.61, "0 to 0.3 eV": 0.53, "0 to 1.5 eV": 0.69}, "shares_at_the_fermi_level_percent": {"Mn 3d": 83, "Si 3p": 10, "the rest": 7}, "states_at_the_fermi_level_per_eV_per_atom_of_its_element": {"Mn 3d": 0.74, "Si 3p": 0.15}}, "structure": {"cell": {"a": 6.989, "b": 7.513, "c": 3.664}, "sites": [["Mn", "2a", 0, 0, 0], ["Mn", "4e", 0.25, 0.25, 0], ["Mn", "4h", 0.2793, 0, 0.5], ["Si", "2b", 0.5, 0, 0], ["Si", "4j", 0, 0.2267, 0.5]], "relaxed_in": "r²SCAN", "starting_structure": "a calculated one from the Alexandria database"}, "ground_state": {"method": "r²SCAN", "program": "our DFT code", "energy_above_hull_meV_per_atom": 121, "magnetic_order": "antiferromagnetic", "kind_of_order_is_decided_in_this_method": false}, "notes_on_the_results": {"notes": ["Within 1.5 eV of the Fermi level the density of states, per eV and atom and averaged over about 0.1 eV, is highest (1.18) at the lower end of that range. Within 1.5 eV of the Fermi level it is lowest (0.38) at −0.50 eV.", "The remaining notes are on the crystal's structure and ground state.", "The crystal lies 121 meV per atom above another structure of this formula, a measured one (COD 9016260) in space group P6_3/mcm.", "The magnetic order is undecided, since the lowest states are too close to rank with confidence.", "In its magnetic order, a distortion shifts atoms by up to 0.05 Å, which is averaged out in the structure that is given."]}, "run_times": {"this_property": ["Our DFT code, r²SCAN single point with density of states (16 atoms, 250 k-points, 1,620-point k-mesh for the density of states, spin-polarised): 3.4 min on 16 vCPUs (AMD EPYC)."]}}